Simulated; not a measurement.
{"formula": "Ba3IrN3", "space_group": "P6_3/m", "property": "orbital make-up of the electronic states", "method": {"name": "r²SCAN, with Löwdin's projections of the states", "program": "our DFT code", "known_error": "In our tests on 61 crystals, our DFT code and VASP agreed within 0.05 eV on a centre and 1 point on a share nine times in ten, but another choice of orbitals often changes a share by 10 to 60% of itself, and typically moves a centre by 0.1 eV, or by 0.3 for an early metal's d and 0.7 for a metal's p."}, "notes": ["Our DFT code projects the states on free atoms' orbitals, made orthogonal by Löwdin's method, and our own script averages over energy, so counts and shares are approximate.", "A shell's centre is the mean energy of the middle 80% of its filled states, over all its element's atoms, and its marks are the means around their 10% and 90% points. Its count includes its share of the bonds, so a formally empty shell has one too.", "What a shell has below the lowest energy that is counted, as in the 2s bands of N, O and F, is left out, so its count can be short.", "Energies are from the Fermi level, and states are counted down to −12 eV, or −17 for Ba 5p. A shell may have gaps between its marks, so its centre is a mean and needn't be a level. Weight in a distant band can pull a mark far out, and the centre too.", "Densities of states are of both spins, and are converged to about 5%, except beside narrow peaks and in dips. Those at the Fermi level are averaged over about 0.1 eV, so beside a steep edge they take in its tail.", "The rest of the states lies in shells that aren't named, such as most elements' outer s, or in no orbital, as between the atoms. Most metals' empty p shells aren't projected on, so their neighbours' counts and shares take in part of that weight.", "The empty d shell of Ba is projected on for the shares, and not for the counts.", "The d shell of Ba is wide enough to take in part of the neighbours' states, so its weight at the Fermi level can be too high.", "These states are calculated without spin–orbit coupling, which would split Ba 5p and Ir 5d.", "The remaining notes are on the crystal's structure and ground state.", "r²SCAN can give a metal moments that are too large, or that the real one lacks, and can choose the wrong order."], "structure": {"cell": {"a": 8.127, "c": 5.585}, "sites": [["Ba", "6h", 0.3634, 0.1007, 0.25], ["Ir", "2c", "1/3", "2/3", 0.25], ["N", "6h", 0.1134, 0.6849, 0.25]], "relaxed_in": "r²SCAN", "starting_structure": "a calculated one from the Materials Project"}, "values": {"filled_shells": {"Ba 5p": {"electrons_per_atom": 6.0, "centre_eV": -13.61, "lower_mark_eV": -14.7, "upper_mark_eV": -13.0}, "Ir 5d": {"electrons_per_atom": 6.9, "centre_eV": -4.42, "lower_mark_eV": -6.0, "upper_mark_eV": -0.6}, "N 2p": {"electrons_per_atom": 4.3, "centre_eV": -3.6, "lower_mark_eV": -5.8, "upper_mark_eV": -1.3}}, "states_at_the_fermi_level_per_eV_per_atom": 0.3, "mean_states_per_eV_per_atom_in_ranges_from_the_fermi_level": {"−1.5 to 0 eV": 0.38, "−0.3 to 0 eV": 0.55, "0 to 0.3 eV": 0.43, "0 to 1.5 eV": 0.46}, "shares_at_the_fermi_level_percent": {"Ba 5d": 35, "N 2p": 32, "Ir 5d": 24, "the rest": 9}, "states_at_the_fermi_level_per_eV_per_atom_of_its_element": {"Ba 5d": 0.24, "Ir 5d": 0.49, "N 2p": 0.22}}, "ground_state": {"method": "r²SCAN", "program": "our DFT code", "energy_above_hull_meV_per_atom": 52, "magnetic_order": "antiferromagnetic"}, "notes_on_the_results": {"notes": ["Within 1.5 eV of the Fermi level the density of states, per eV and atom and averaged over about 0.1 eV, is highest (1.13) at −0.35 eV. It stays above half of that from −0.53 to −0.18 eV. Unaveraged, it is under 0.002, as in a gap or a very light band, from about −2.28 to −0.88 eV."]}, "run_times": {"this_property": ["Our DFT code, r²SCAN single point with density of states, 2 runs (14 atoms, 175 k-points, 1,200-point k-mesh for the density of states, spin-polarised): 1.8 to 1.9 min each on 16 vCPUs (AMD EPYC).", "Of these, the runs added for the analysis of the shells (methods run: r²SCAN) used 30 vCPU-minutes.", "Of these, the runs added for the analysis of the Fermi level (methods run: r²SCAN) used 29 vCPU-minutes.", "A calculation may also rest on runs that weren't added for it."]}}